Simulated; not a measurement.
{"formula": "La4AuN2", "space_group": "Cmcm", "property": "relaxed structure and formation energy", "method": {"name": "r²SCAN", "program": "our DFT code", "known_error": "On compounds other than oxides and halides in our tests, it missed measured formation enthalpies by 0.06 eV per atom and volumes by 1.6% on average. Its competing phases and elements may have used any of our builds. Put on one zero, their energies agreed within 0.13 meV per atom in nine of ten, but about one magnetic run in fifty ended in another state."}, "notes": ["A learned potential took the relaxation's first steps, and DFT finished it. No distortion of lower symmetry was looked for, except any that an order of spins or orbitals brings, so the crystal may be unstable against one.", "In our tests the cohesive energies of 22 transition metals missed by 0.4 eV per atom on average, and a compound carries its elements' errors in proportion.", "The states at the Fermi level are averaged over about 0.1 eV.", "A label such as La1 counts that element's sites, in the structure's order.", "The formation energy is relative to double hcp La, fcc Au and N₂ molecules.", "Our list of phases has no other structure of this formula, so none was compared."], "values": {"formation_energy_eV_per_atom": -1.079, "energy_above_hull_meV_per_atom": 94, "cohesive_energy_eV_per_atom": 5.18, "band_gap_eV": 0.0, "states_at_fermi_level_per_eV_per_atom": 0.69, "unenhanced_sommerfeld_coefficient_mJ_per_K2_per_mol_of_atoms": 1.63, "density_g_per_cm3": 7.77, "volume_Å3_per_atom": 23.83, "magnetic_order": "antiferromagnetic", "kind_of_order_is_decided_in_this_method": true, "net_moment_μB_per_formula_unit": 0.0, "formation_energy_with_spin_orbit_eV_per_atom": -1.091, "band_gap_with_spin_orbit_eV": 0.0, "states_at_fermi_level_with_spin_orbit_per_eV_per_atom": 0.74, "dimensions_of_bonding": 3, "is_polar": false, "nearest_neighbours_Å": {"La–N": 2.5, "La–Au": 2.99}, "neighbours": {"La1": "4 N at 2.69 Å, 12 La at 3.66 to 4.04 Å and 2 Au at 3.72 Å", "La2": "2 N at 2.89 Å, 2 Au at 2.99 Å and 10 La (4 at 3.67, 2 at 3.81 and 4 at 4.04 Å)", "La3": "3 N (1 at 2.50 and 2 at 2.60 Å), 2 Au at 3.18 Å and 10 La at 3.52 to 3.94 Å", "Au": "8 La (2 at 2.99, 4 at 3.18 and 2 at 3.72 Å)", "N": "6 La at 2.50 to 2.89 Å [NLa₆ octahedron, uneven bonds, angles 84 to 96°]"}, "shortest_distances_of_other_pairs_Å": {"Au–Au": 3.81}, "lowest_mixture_of_other_formulas": [{"formula": "La3AuN", "space_group": "Pnma", "share_of_atoms": 0.714, "formation_energy_eV_per_atom": -1.03, "structure_is_from": "OQMD"}, {"formula": "LaN", "space_group": "I4mm", "share_of_atoms": 0.286, "formation_energy_eV_per_atom": -1.531, "structure_is_from": "our own calculations"}], "energy_above_that_mixture_meV_per_atom": 94}, "structure": {"cell": {"a": 3.805, "b": 12.733, "c": 13.769}, "sites": [["La", "4a", 0, 0, 0], ["La", "4c", 0, 0.429, 0.25], ["La", "8f", 0, 0.2629, 0.6071], ["Au", "4c", 0, 0.1106, 0.25], ["N", "8f", 0, 0.3613, 0.05]], "relaxed_in": "r²SCAN", "before_relaxation": {"source": "a calculated one from the Alexandria database", "space_group": "Cmcm", "cell": {"a": 3.854, "b": 12.646, "c": 13.539}, "sites": [["La", "4a", 0, 0, 0], ["La", "4c", 0, 0.4241, 0.25], ["La", "8f", 0, 0.2676, 0.6043], ["Au", "4c", 0, 0.1083, 0.25], ["N", "8f", 0, 0.3621, 0.0577]]}}, "notes_on_the_results": {"notes": ["The values with spin–orbit coupling rest on a further run, with no atom moved and the spins started along c. All the others leave it out. In our tests on six compounds, our DFT code and VASP differed by 0.01 eV per atom on average in the coupling's effect on the formation energy. The coupling's change in the states at the Fermi level is only rough, above all near a band's edge, since its tetrahedra aren't corrected for the bands' curvature.", "The hull is built from a list of measured and predicted phases of these elements, in the same method. Most of those were relaxed by a learned potential and then loosely by DFT, which in a few left the potential's cell as it was. Unlike the crystal, the competing phases and elements weren't searched for opposed orders of spins that no one atom holds, which could lower some of them.", "Through its 4 N, La1 shares edges with 4 La, and corners with 12 La (La–N–La 93 to 176°). Through its 2 N, La2 shares corners with 10 La (La–N–La 84 to 167°). Through its 3 N, La3 shares edges with 3 La, and corners with 9 La (La–N–La 84 to 176°). That count leaves out Au.", "The LaN in the mixture lies 12 meV per atom below a measured form, which is in space group Fm-3m (COD 1537959).", "Each spin is spread over several atoms or lies between them. The spin density's absolute value adds up to 1.15 μB per formula unit, and the moments within atomic spheres, without their signs, to 0.25. The state that counts as parallel spins has a net moment of 0.77 μB per formula unit. DFT often gives a metal weak moments that the real one lacks, so this one's may not be real."]}, "run_times": {"relaxation_and_ground_state": ["The learned potential PET-MAD, first guess at the structure, which DFT may not use (14 atoms): 11 s on 4 vCPUs (AMD EPYC).", "Our DFT code, r²SCAN single point, 5 runs (14 atoms): from 17 s (96 k-points, light settings) to 76 s (96 k-points, spin-polarised, light settings) on 4 vCPUs, summing to 3.4 min.", "Our DFT code, r²SCAN single point, 6 runs: from 16 s (14 atoms, 324 k-points) to 48 s (28 atoms, 48 k-points, spin-polarised, light settings) on 16 vCPUs, summing to 3.5 min.", "Our DFT code, r²SCAN relaxation, 2 runs (14 atoms, 180 k-points): 30 s (6 steps) and 71 s (spin-polarised, 9 steps) on 16 vCPUs.", "Our DFT code, r²SCAN single point, 21 runs (spin-polarised): from 38 s (14 atoms, 96 k-points, light settings) to 8.0 min (28 atoms, 48 k-points, light settings) on 4 vCPUs (Intel Xeon), summing to 54 min.", "Our DFT code, r²SCAN single point, 6 runs (28 atoms, spin-polarised): from 2.1 min (160 k-points) to 12 min (324 k-points) on 16 vCPUs (Intel Xeon), summing to 31 min.", "Our DFT code, r²SCAN relaxation (28 atoms, 162 k-points, spin-polarised, 6 steps): 2.9 min on 16 vCPUs (Intel Xeon).", "Our DFT code, r²SCAN single point with band energies (28 atoms, 162 k-points, bands at 97 k-points, spin-polarised): 3.6 min on 16 vCPUs (Intel Xeon).", "Our DFT code, r²SCAN single point with density of states (28 atoms, 32 k-points, 256-point k-mesh for the density of states, spin-polarised): 4.0 min on 4 vCPUs (Intel Xeon).", "Our DFT code, r²SCAN+SOC single point with density of states (28 atoms, 32 k-points, 256-point k-mesh for the density of states): 45 min on 16 vCPUs (Intel Xeon).", "Together these used 28 vCPU-hours."]}}